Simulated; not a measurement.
{"formula": "AgScZrS4", "space_group": "Imma", "property": "refractive index and optical absorption", "method": {"name": "r²SCAN by independent particles, moved to HSE06's gap, without excitons, local fields, phonons or spin–orbit coupling", "program": "dft", "known_error": "In our tests on 54 crystals with direct gaps over 1.2 eV, it missed the refractive index measured below the gap by 3% on average, while Abbe numbers were about a quarter too high, and absorption near the edge was often only half the measured."}, "notes": ["The onsets share the error of HSE06's gap. In our tests on nine compounds of Cu with an early transition metal, HSE06 was usually too wide, by 0.3 eV on average, and in two such oxides of Ag it was within 0.25.", "The remaining notes are on the crystal's structure and ground state.", "r²SCAN puts Cu's and Ag's filled d levels too high, so such a compound's gap is typically 0.6 to 1.1 eV too narrow, and can close."], "caution": "Some of these results are doubtful; see the notes after them.", "structure": {"cell": {"a": 7.589, "b": 7.593, "c": 10.738}, "sites": [["Ag", "4e", 0, 0.25, 0.6203], ["Sc", "4a", 0, 0, 0], ["Zr", "4c", 0.25, 0.25, 0.25], ["S", "8h", 0, 0.019, 0.2426], ["S", "8i", 0.2299, 0.25, 0.0121]], "relaxed_in": "r²SCAN", "starting_structure": "a calculated one from the Alexandria database"}, "values": {"refractive_index_at_long_wavelengths": 2.79, "electronic_permittivity": 7.76, "refractive_index_at_589_nm": 3.13, "refractive_index_at_589_nm_by_polarisation": {"along a": 3.15, "along b": 3.09, "along c": 3.14}, "birefringence_at_long_wavelengths": 0.028, "birefringence_at_589_nm": 0.061, "abbe_number": null, "onset_of_direct_absorption_at_1_per_μm_eV": 1.54, "onset_above_band_gap_eV": 0.15, "onset_of_direct_absorption_at_10_per_μm_eV": 2.74, "direct_absorption_at_589_nm_per_μm": 3.8, "efficiency_of_an_ideal_solar_cell_0.5_μm_thick_by_direct_absorption_percent": 27.7}, "ground_state": {"method": "r²SCAN", "program": "dft", "energy_above_hull_meV_per_atom": 0, "magnetic_order": "none"}, "notes_on_the_results": {"notes": ["Every transition is moved up by 0.56 eV, which makes the least direct gap 1.39 eV, as in HSE06. That is also its band gap.", "The transition across r²SCAN's least direct gap, at Γ, is forbidden or nearly so: its Kane energy 2|p|²/m is under 0.01 eV. The first transition at that point whose mean Kane energy is 1 eV or more lies 1.21 eV higher.", "Some polarisation reaches 1 per μm at 1.48 eV, and at 1.60 eV all of them do, a spread of 0.11 eV. By axis, it is first reached at 1.60 eV along a, 1.53 eV along b and 1.48 eV along c.", "Up to 8 eV, the mean ε₂, smoothed, has peaks of 14 at 3.4 eV and 8.8 at 6.5 eV.", "Light of 589 nm lies above the direct gap, so the index there is the real part of a complex one, which we haven't tested and which can change fast with the wavelength. The mean index rises by 0.3140 from 656 to 486 nm, for an Abbe number of 6.8, which doesn't count, since the crystal absorbs at or near those wavelengths.", "Sunlight (AM1.5G) offers 33.1 mA/cm² above the band gap of 1.39 eV, of which a film 500 nm thick on a mirror, with no reflection at its front, absorbs 27.5. With only the radiative loss of a perfect absorber with that gap, a film's efficiency would be 27.7%."]}, "run_times": {"this_property": ["HSE06 single point with band energies (14 atoms, 48 k-points, bands at 1 k-point): 30 s on 16 vCPUs (AMD EPYC).", "r²SCAN single point with independent-particle optics, 2 runs (14 atoms, 5×5×5 k-mesh): 24 s (1 k-point for the optics, 41 empty bands) and 11 min (79 empty bands) on 4 vCPUs (AMD EPYC).", "Together these used 55 vCPU-minutes."]}}